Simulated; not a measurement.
{"formula": "Cu3Ag", "space_group": "P2_1/m", "property": "optical response and colour of a metal", "method": {"name": "r²SCAN", "program": "dft", "known_error": "In our tests on 21 metals, its reflectance near 633 nm missed the measured one by 4 percentage points in the median, but by 19 to 28 in copper, TiN and AuAl₂, and in an earlier test by 38 in VN."}, "notes": ["The spectrum is that of independent particles, without local fields or spin–orbit coupling. The free electrons' damping isn't calculated, but taken as 0.1 eV. The transitions between bands are smeared by 0.1 eV, and their lifetimes, which would smooth peaks and dips, are left out.", "A reflectance is a flat surface's at normal incidence, and the colour is that of its mirror reflection in daylight. They and ε are means over polarisations. The film is free-standing and has that mean ε, and the sunlight is AM1.5G. The sphere is far smaller than the wavelength, and a value for a range is a mean over photon energy.", "r²SCAN puts the filled d bands of Cu and Ag too high, so any transitions from them begin too low, in a true metal by some tenths of an eV.", "The lowest plasmon is taken as the first energy at which ε₁ rises through zero with an ε₂ under 2, or under 5 if that zero is sharp."], "caution": "The crystal's structure or ground state is in some doubt; see the notes after the results.", "structure": {"cell": {"a": 5.312, "b": 3.688, "c": 5.911, "beta": 116.43}, "sites": [["Cu", "2e", 0.0647, 0.25, 0.3915], ["Cu", "2e", 0.3103, 0.25, 0.8665], ["Cu", "2e", 0.5766, 0.25, 0.3727], ["Ag", "2e", 0.7992, 0.25, 0.8645]], "relaxed_in": "r²SCAN", "starting_structure": "a calculated one from the Open Quantum Materials Database"}, "values": {"unscreened_plasma_energy_of_free_electrons_eV": 8.75, "least_unscreened_plasma_energy_over_polarisations_eV": 8.56, "polarisation_of_plasmon_and_onset": "none, as they are those of the mean ε", "lowest_plasmon_eV": null, "interband_onset_eV": null, "reflectance_percent": {"450 nm": 56, "550 nm": 67, "633 nm": 75, "650 nm": 78}, "permittivity_at_633_nm": {"ε1": -11, "ε2": 6.3}, "interband_ε2": {"0.5 eV": 14, "0.75 eV": 3.9, "1 eV": 1.5, "1.25 eV": 0.78, "1.5 eV": 0.49, "2 eV": 5.7, "3 eV": 6.1, "5 eV": 5.0}, "plasmonic_quality_−ε1/ε2_at_633_nm": 1.7, "colour_CIELAB": {"L*": 86, "a*": 2, "b*": 10, "C*": 10}, "sunlight_absorbed_by_an_opaque_piece_percent": 18, "daylight_through_a_10_nm_film_percent": 44, "width_of_hyperbolic_range_eV": 0.0, "absorption_of_a_small_sphere_in_water_um2_per_um3": {"400 to 700 nm": 31, "700 to 1350 nm": 0.81}, "mean_interband_ε2_from_800_to_2500_nm": 2.9}, "ground_state": {"method": "r²SCAN", "program": "dft", "energy_above_hull_meV_per_atom": 93, "magnetic_order": "none"}, "notes_on_the_results": {"notes": ["The free electrons' plasma energy is 8.75 eV (8.9 along b, 8.8 at 46° from c and 8.6 at 19° from a). The mean ε₁ first rises through zero at 8.87 eV, but with an ε₂ of 2.1 that is too damped to count as a plasmon. With such a loss a zero counts only if its width is under a fifth of its energy, and this one's width is more than that energy. The mean ε has no plasmon up to 22 eV.", "Up to 8 eV, the mean ε₂ of the transitions between bands has a local peak of 6.9 at 4.4 eV. It is already over 1 at 0.3 eV, the lowest energy that is looked at, so no onset is given. But it falls under 1 higher up. Counting only energies below 5 eV, it stays there longest from 1.16 eV, and that stretch ends at 1.69 eV.", "The absorption of a small sphere of it in water has no strong, clear peak between 0.5 and 5 eV, but rises to 102 μm² per μm³ by 5 eV. The sphere's plasmon needs ε₁ near −3.5 and a small ε₂.", "The remaining notes are on the crystal's structure and ground state.", "Another structure of this formula, one from OQMD in space group P4/nmm, lies 36 meV per atom below the crystal."]}, "run_times": {"this_property": ["r²SCAN single point with independent-particle optics (8 atoms, 576 k-points, 288-point k-mesh for the optics, 112 bands, k·p interpolation between the k-points): 3.1 min on 4 vCPUs (AMD EPYC)."]}}